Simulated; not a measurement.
{"formula": "AlN", "space_group": "P6_3mc", "property": "a dopant's or impurity's charge states, levels and formation energy", "of": {"defect": "Er on Al's site"}, "series": ["Guests on Al's site in AlN (P6_3mc)", "Er on Al's site in different crystals"], "results": {"r²SCAN": {"method": {"name": "r²SCAN supercell at one k-point, searched from several starting structures in PBEsol, corrected for its size, and set against HSE06's band edges, with the energies of the states that are stable or nearly so from a larger supercell of 156 atoms, with the 4f electrons of Er held in the core, as many as Er³⁺ has", "program": "VASP 6.6.1 for the supercells and the alignment of the band edges, and our DFT code for the host's permittivities, gap in HSE06 and competing phases, with our own scripts for the search, the relaxations and the size correction", "known_error": "As it's run here, against 16 measured levels of s and p elements on a site (12 in Si or Ge), this method was 0.09 eV off on average, or 7% of the gap (34% at worst), where guessing mid-gap is 31% off. That passed our mark. It gave no value for 2 more. The tests of the method as it's run here weren't blind: the calculation, and our rules for which values count, were refined after results on those cases had been seen, though nothing was fitted to them. Any level at which the 4f shell of Er gains or loses an electron is missing, and so is any charge that needs one. Localised holes have come out as much as 0.8 eV too deep, which for Zn in Ga₂O₃ was 108% of the measured depth. Formation energies were checked only for 8 interstitial 3d metals in Si, and were 0.43 eV (16%) from measured ones on average, and mostly too low.", "formation_energies": "They are VASP's, all raised by 0.24 eV, which is our DFT code's difference from it on single points at a charge of 0, each with its own elements. That is because VASP's PAW files here are lighter."}, "values": {"host_band_gap_in_HSE06_eV": 5.6, "stable_charges": [1, 0], "transition_levels": [{"charges": "+1/0", "rests_on": "the carrier's orbital in the distorted cell without it, which avoids self-interaction", "above_valence_band_eV": 0.44, "below_conduction_band_eV": 5.16, "kind": "hole localised at the defect"}], "formation_energy_with_fermi_level_at_valence_band_top_eV": {"+1": 0.86, "0": 1.3, "-1": 7.23}, "formation_energy_with_fermi_level_in_mid_gap_eV": 1.3, "growth_for_these_energies": {"chemical_potentials_from_elements_at_0_K_eV": {"Er": 0.0, "Al": 0.0}}, "unpaired_electrons_outside_4f_shells": {"+1": 1, "0": 0}, "capture_of_a_carrier": {"charge_before": 1, "captures": "electron", "zero_phonon_line_eV": 5.16, "relaxation_energy_eV": 0.71, "mean_phonon_energy_meV": 72, "huang_rhys_factor": 9.8, "classical_barrier_to_nonradiative_capture_eV": 7.01, "emission_peak_if_radiative_eV": 4.45, "emission_width_at_300_K_eV": 0.57}}, "bader_charges": {"method": "Bader's partition of r²SCAN's density in our DFT code, on VASP's structures and spins, in units of e. They are usually much smaller than formal charges.", "by_the_cell's_charge": {"0": {"guest": 1.89, "atom_that_it_replaces": 2.5, "nearest_neighbours": [{"element": "N", "count": 4, "mean_charge": -2.35, "in_the_perfect_crystal": -2.5}]}}}, "second_code": {"method": "Our DFT code repeated the stable states in r²SCAN as single points on VASP's structures and spins, with its own PAW files and its own energies of the elements. It then searched each for a lower electronic state, with the spin free and the atoms held. The structures, the band edges, any change in a larger supercell and any hydrogen-like estimate are taken from the first calculation, so those aren't checked. For a localised carrier only the closed shell at its structure was repeated, since its energy is taken from that.", "levels_above_valence_band": {"(+1/0)": {"VASP_eV": 0.44, "dft_eV": 0.41, "difference_as_percent_of_the_gap": -0.4}}, "formation_energy_from_the_elements_in_mid_gap": {"VASP_eV": 1.06, "dft_eV": 1.3, "difference_as_percent": 22.7}, "search_by_charge": {"0": "It found no state more than 0.05 eV lower."}}}, "HSE06": {"method": {"name": "HSE06 supercell at one k-point, with the atoms relaxed from where r²SCAN left them after a search in PBEsol, and corrected for its size, with r²SCAN's changes of energy in a larger supercell of 156 atoms, with the 4f electrons of Er held in the core, as many as Er³⁺ has", "program": "Our DFT code, after the semilocal runs in VASP 6.6.1, with our own scripts for the search, the relaxations and the size correction", "known_error": "As it's run here, against 18 measured levels of s and p elements on a site (13 in Si or Ge), this method was 0.08 eV off on average, or 9% of the gap (36% at worst), and mostly too high, where guessing mid-gap is 32% off. That passed our mark. The tests of the method as it's run here weren't blind: the calculation, and our rules for which values count, were refined after results on those cases had been seen, though nothing was fitted to them. Any level at which the 4f shell of Er gains or loses an electron is missing, and so is any charge that needs one. It usually binds a localised hole less deeply than the study in r²SCAN does."}, "values": {"stable_charges": null, "transition_levels": null}}, "DD-RSH-CAM": {"method": {"name": "DD-RSH-CAM supercell at one k-point, with the atoms relaxed from where r²SCAN left them after a search in PBEsol, and corrected for its size, with r²SCAN's changes of energy in a larger supercell of 156 atoms, with the 4f electrons of Er held in the core, as many as Er³⁺ has", "program": "Our DFT code, after the semilocal runs in VASP 6.6.1, with our own scripts for the search, the relaxations and the size correction", "known_error": "As it's run here, against 16 measured levels of s and p elements on a site (13 in Si or Ge), this method was 0.10 eV off on average, or 10% of the gap (42% at worst), and mostly too high, where guessing mid-gap is 31% off. That passed our mark. It gave no value for 2 more. The tests of the method as it's run here weren't blind: the calculation, and our rules for which values count, were refined after results on those cases had been seen, though nothing was fitted to them. Any level at which the 4f shell of Er gains or loses an electron is missing, and so is any charge that needs one. Localised holes have come out over 1 eV too deep, which for Li in MgO is over 150% of the measured depth."}, "values": {"host_band_gap_eV": 6.4, "stable_charges": [1, 0], "transition_levels": [{"charges": "+1/0", "above_valence_band_eV": 0.74, "below_conduction_band_eV": 5.66}], "capture_of_a_carrier": {"charge_before": 1, "captures": "electron", "zero_phonon_line_eV": 5.66, "relaxation_energy_eV": 0.81, "mean_phonon_energy_meV": 73, "huang_rhys_factor": 11.1, "classical_barrier_to_nonradiative_capture_eV": 7.23, "emission_peak_if_radiative_eV": 4.85, "emission_width_at_300_K_eV": 0.61}}}}, "agreement": "The functionals r²SCAN and DD-RSH-CAM agree that this defect can turn positive (a donor level), and that it is stable at a charge of +1 and 0. A level counts here however deep it is, and needn't dope the crystal. The defect has no settled list of charges in HSE06. The one level that can be compared is (+1/0): r²SCAN and DD-RSH-CAM put it 8% and 12% of the way up their gaps, and differ by 4% of the gap. Levels that aren't settled in HSE06 are left out of this comparison, and may differ more. These results aren't independent: the hybrids start from r²SCAN's structures and spins, or from each other's, and try no other charge, and r²SCAN takes HSE06's band edges.", "formation_energy_from_the_elements_in_mid_gap": {"about": "The guest comes from its element at 0 K, and any atom that it replaces returns to its own, so no compound limits their chemical potentials. The Fermi level is in the middle of HSE06's gap, and each method has its own lowest charge there. The elements have r²SCAN's structures and magnetic orders in each method, but for weak moments and moves worth under 0.05 eV, and any change that r²SCAN found in a larger supercell is added in each. Unless it's noted otherwise, the r²SCAN and rev-vdW-DF2 values are VASP's, shifted by our DFT code's difference from it on single points in r²SCAN. The HSE06 value comes from the same code and supercells as its levels, with no dispersion forces. The rev-vdW-DF2 value comes from single points in VASP on r²SCAN's structures and spins, at each charge within 0.5 eV of the lowest in r²SCAN. HSE06's and rev-vdW-DF2's formation energies haven't been checked against measurements. The shift of VASP's values is 0.24 eV upwards. The 4f electrons of Er are held in the core, in the metal too, which may move all these values alike by some tenths of an eV.", "r²SCAN": {"program": "VASP, shifted towards our DFT code", "charge": 0, "energy_eV": 1.3}, "HSE06": {"no_value": "It isn't settled in this method."}, "rev-vdW-DF2": {"program": "VASP, shifted towards our DFT code", "charge": 0, "energy_eV": 1.5}, "agreement": {"on_the_sign": "they agree", "spread_eV": 0.2, "spread_as_percent_of_the_mean_size": 14}}, "explaining_quantities": {"about": "These are for the first supercell, and the charges that came out stable, except those whose energy is only an estimate. Each functional relaxes from the last one's structure, and stops once it's predicted to gain under 8 meV more (16 in r²SCAN, after its first step), so distances may be a few hundredths of an Å off its own minimum, or still the last one's. One k-point can split bonds that should be equal, by as much as 6% for a soft centre in a narrow gap, and so a splitting of that size doesn't show a real distortion. A guest's move off its site may be false too. Orbitals are Kohn–Sham ones at the supercell's one k-point, which misses the band edges, and count from that functional's own valence-band top with no correction for the cell's charge, so they aren't transition levels. The nearest atoms needn't all be bonded.", "host_band_edges_on_r²SCAN's_structure_with_the_mean_potentials_aligned": {"r²SCAN": {"valence_band_top_eV": 0.0, "conduction_band_bottom_eV": 4.91}, "HSE06": {"valence_band_top_eV": -0.65, "conduction_band_bottom_eV": 4.95}}, "host_static_permittivity_in_r²SCAN_principal_values": [7.8, 7.8, 9.2], "r²SCAN": {"moments_and_shares": "within VASP's atomic spheres", "nearest_atoms_of_the_replaced_atom_Å": {"N": [1.89, 1.89, 1.89, 1.9]}, "by_charge": {"+1": {"nearest_atoms_Å": {"N": [2.12, 2.13, 2.17, 2.18]}, "guest_off_its_site_Å": 0.16, "largest_move_of_a_host_atom_Å": 0.41, "percent_of_the_trapped_carrier_on_the_guest": 30}, "0": {"no_atom_moved_in_this_functional": true, "nearest_atoms_Å": {"N": [2.13, 2.13, 2.14, 2.17]}, "guest_off_its_site_Å": 0.06, "largest_move_of_a_host_atom_Å": 0.27, "the_cell's_moment_μB": 0, "highest_filled_orbital": {"eV": -0.11, "percent_on_the_guest": 14}, "lowest_empty_orbital": {"eV": 5.67, "percent_on_the_guest": 12}}}}, "HSE06": {"moments_and_shares": "Hirshfeld's and Voronoi's, in our DFT code", "nearest_atoms_of_the_replaced_atom_Å": {"N": [1.89, 1.89, 1.89, 1.9]}, "by_charge": {"0": {"is_settled": false, "nearest_atoms_Å": {"N": [2.15, 2.15, 2.16, 2.2]}, "guest_off_its_site_Å": 0.06, "largest_move_of_a_host_atom_Å": 0.29, "the_cell's_moment_μB": 0, "highest_filled_orbital": {"eV": -0.14, "percent_on_the_guest": 2}, "lowest_empty_orbital": {"eV": 6.38, "percent_on_the_guest": 9}}}}, "DD-RSH-CAM": {"moments_and_shares": "Hirshfeld's and Voronoi's, in our DFT code", "nearest_atoms_of_the_replaced_atom_Å": {"N": [1.89, 1.89, 1.89, 1.9]}, "by_charge": {"+1": {"nearest_atoms_Å": {"N": [2.13, 2.14, 2.2, 2.21]}, "guest_off_its_site_Å": 0.15, "largest_move_of_a_host_atom_Å": 0.45, "the_cell's_moment_μB": 1, "moment_on_the_guest_μB": 0.09, "highest_filled_orbital": {"eV": -0.21, "percent_on_the_guest": 1}, "lowest_empty_orbital": {"eV": 2.34, "percent_on_the_guest": 10}}, "0": {"nearest_atoms_Å": {"N": [2.15, 2.15, 2.16, 2.2]}, "guest_off_its_site_Å": 0.06, "largest_move_of_a_host_atom_Å": 0.29, "the_cell's_moment_μB": 0, "highest_filled_orbital": {"eV": -0.16, "percent_on_the_guest": 2}, "lowest_empty_orbital": {"eV": 7.29, "percent_on_the_guest": 3}}}}}, "structure": {"host": {"relaxed_in": "r²SCAN", "relaxed_by": "our DFT code", "cell": {"a": 3.107, "c": 4.979}, "sites": [["Al", "2b", "1/3", "2/3", 0], ["N", "2b", "1/3", "2/3", 0.3816]], "starting_structure": "a measured one from the Crystallography Open Database"}, "defect_in_r²SCAN": {"supercell_vectors_Å": [[7.768, 2.691, -4.979], [-1.554, 8.072, -4.979], [7.768, 2.691, 4.979]], "the_16_nearest_atoms_from_the_guest_by_charge_Å": {"+1": [["N", 0.1, 2.05, -0.53], ["N", 1.83, -0.95, -0.53], ["N", -1.8, -1.06, -0.59], ["N", 0.08, 0.04, 2.18], ["N", 0.08, 0.04, -2.86], ["Al", 0.1, 1.9, -2.4], ["Al", -1.53, -0.89, -2.51], ["Al", 1.71, -0.89, -2.4], ["Al", -3.15, 0.06, 0.16], ["Al", -1.5, -2.77, 0.16], ["Al", -1.47, 2.8, 0.14], ["Al", 1.7, -2.69, 0.13], ["Al", -1.47, -0.86, 2.69], ["Al", 0.09, 1.84, 2.66], ["Al", 1.67, 2.78, 0.13], ["Al", 1.66, -0.86, 2.66]], "0": [["N", -1.77, -1.01, -0.61], ["N", -0.01, 2.04, -0.62], ["N", 1.77, -1.02, -0.62], ["N", 0.0, 0.0, 2.17], ["N", 0.0, 0.0, -2.94], ["Al", -1.61, -0.92, -2.47], ["Al", -0.01, 1.86, -2.47], ["Al", 1.61, -0.93, -2.48], ["Al", -1.6, -2.73, 0.06], ["Al", 1.56, 2.75, 0.06], ["Al", 1.6, -2.74, 0.06], ["Al", 3.17, -0.02, 0.06], ["Al", -3.18, -0.02, 0.06], ["Al", -1.57, 2.76, 0.06], ["Al", -1.57, -0.9, 2.61], ["Al", -0.01, 1.82, 2.61]]}}}, "notes": {"on all the methods": ["Charges from +2 to −4 were calculated, in a supercell of 64 atoms whose images lie 9.6 Å apart. There, at one mean-value k-point, away from Γ, VASP relaxed 48 defect structures with PBEsol, and then, with r²SCAN, the best at each charge that the defect held. A relaxation stops, often at its first step in the second functional, once it is predicted to gain under 4 meV more in the first or 8 meV in the second (16 after its first step), and that gain is counted. One that runs out of steps may have up to 50 meV left. The size correction (after Kumagai and Oba) uses a static permittivity of 7.8 to 9.2 by axis. Of the structures in PBEsol, 16 began from random distortions, at charges of 0 and −1. Where PBEsol left other forms near the best there, the lowest few were relaxed in r²SCAN too. That stage found no clearly lower state that is counted.", "An electron that might trap itself beside it wasn't sought.", "Every value leaves out spin–orbit coupling, which in r²SCAN hardly changes the host's gap.", "The host was relaxed with its symmetry kept. On a coarser k-mesh that both codes took, VASP's gap with the supercell's PAW files differs from our DFT code's in HSE06 by −0.013 eV (−0.2%), and in DD-RSH-CAM by −0.056 eV (−0.9%). The conduction-band bottom is set by our DFT code's gap, so depths below it from VASP's cells would change by as much against VASP's own.", "DD-RSH-CAM's share of exact exchange comes from the electronic permittivity in r²SCAN, and wasn't made self-consistent. Fitted to the screening in the random-phase approximation on r²SCAN's bands, its inverse range is 1.43 Å⁻¹.", "The search can still miss a lower structure. In 91 settled defects of a random sample, twelve further random starting structures at each charge that they held lowered the least energy at some Fermi level by over 0.1 eV in 11, in r²SCAN's first supercell. The median of those falls was 0.4 eV (17% of the gap), and the largest 1.9 eV. Counting unstable charges too, 27 of 424 states fell by over 0.1 eV. This record's values include no such further random structures.", "To scale any error here, 0.1 eV is 1.8% of this crystal's gap in HSE06. The tests and other runs of ours that the methods' notes cite mostly used earlier builds of the programs."], "on r²SCAN": ["Aligned by the mean electrostatic potential, HSE06's valence-band top lies 0.65 eV below r²SCAN's, and its conduction-band bottom 0.04 eV above r²SCAN's, whose gap is 4.91 eV with the supercell's settings. Unless it is said below, a deep level stays put while those edges move, so its depth changes by that edge's shift.", "With r²SCAN, VASP also relaxed the states that are stable or nearly so in a larger supercell, of 156 atoms whose images lie 12.3 Å apart, and corrected them likewise. That changed their energies by −0.05 eV at +1 with the hole trapped and −0.02 eV at 0. The results include those changes, while the structures are the first cell's. Any other charge takes the change of the nearest one that was repeated without a trapped carrier. Counting from the valence-band top, the first cell alone gave (+1/0) at 0.40 eV.", "At the level (+1/0) the hole is localised on and around one N (one with 3 Al and 1 Er neighbours). Its energy is taken from the orbital that it empties, in the distorted cell with that orbital filled, since r²SCAN would spread it out, and moves with the valence-band top from r²SCAN to HSE06. No negative state was found to be stable in the gap (though the crossing (0/−1) lies only 0.34 eV inside the conduction band).", "At a charge of 0, it has 4 N at 2.13 to 2.17 Å, where Al had 4 N at 1.89 Å. At a charge of +1 the defect has the localised hole. 43% of its orbital is on one N, with 30% on one Er nearby. The N's 3 bonds to Al, of 1.86 Å, lengthen by between 0.05 and 0.08 Å, and its bond to Er, of 2.13 Å, lengthens by 0.04 Å.", "At a charge of +1 the defect can capture an electron from the conduction-band bottom, which frees 5.16 eV. The atoms then move, by 1.8 amu^½ Å in mass-weighted distance, and give 0.71 eV to phonons, so the emission peaks at 4.45 eV. That relaxation includes its change of +0.08 eV from the first supercell to the larger one in r²SCAN. Of the first supercell's 0.63 eV, 0.21 eV is the correction for the cell's size, mostly for the ions' polarisation beyond it. The motion and its forces are only those within the cell. By the forces that set off that motion, the phonons' mean energy is 72 meV, and so the Huang–Rhys factor is 9.8. That makes the band 0.53 eV wide at half its height in the cold, and 0.57 eV at 300 K. The two states' parabolas cross 7.0 eV up, which is the classical barrier to capture without light. Any error in HSE06's gap passes into these energies. Stiff modes rule the phonons' mean energy, so the Huang–Rhys factor is a lower bound. This isn't the light of a transition within Er's own d or f shells, which wasn't calculated. In our tests of an earlier version of this method in GaN, emission peaks were 0.15 to 0.9 eV too low, or 4 to 26% of its gap.", "The 4f electrons of Er are held in the core, so any band edge, level or trapping that they would bring is left out.", "With the Fermi level at the valence-band top, the formation energy is 13.72 eV at a charge of −2, 20.40 eV at −3 and 27.40 eV at −4. By these runs those charges are never stable, and in a larger cell the defect may not keep them.", "The supercell's shape and volume were held, and the strain around this Er reaches its images, so the formation energies may be too high or too low.", "HSE06 often makes so wide a gap too narrow, by a few tenths of an eV or, in the widest, by over 2 eV, so levels may lie further from one edge or both than is given, and one just inside the true gap may be missed. The edges' error also passes into the formation energies of charged states, and of those with a shallow or localised carrier.", "The formation energies count from the elements at 0 K, and not from a real growth, since a compound that limits that is held out so that predictions can be checked on it. So they don't tell how readily the defect forms, and may be below zero.", "Only the nearest neighbours are listed, so longer bonds may be left out."], "on HSE06": ["Our DFT code then relaxed the perfect cell and seven of the defect's structures in HSE06, on the same lattice. The perfect cell's atoms hardly moved. The valence-band top and the gap of 5.60 eV are HSE06's by our DFT code for the crystal's own cell, whose atoms were relaxed likewise, but on a k-mesh and with its symmetry kept. That hardly changed the gap.", "At each structure's end our DFT code searched for a lower electronic state, with the net spin free. The atoms were held in that search, so it can miss a state that is lower only once they have moved. For the states that count it found none more than 0.03 eV lower.", "With r²SCAN, VASP also relaxed the states that are stable or nearly so in a larger supercell, of 156 atoms whose images lie 12.3 Å apart, and corrected them likewise. That changed their energies by −0.05 eV at +1 and −0.02 eV at 0. HSE06 wasn't run in that cell, and its energies at those charges are given the same changes. Any other charge takes the change of the nearest one that was repeated without a trapped carrier. Where its own hole is spread and not trapped, that state takes the change of the one without it.", "Its levels in HSE06 aren't settled, since the study in r²SCAN, with self-interaction taken out, traps a hole on it, and the hybrid binds it less than that study does, and by under 0.6 eV if at all, starting from a structure from that study.", "Counting from the valence-band top, the study from r²SCAN's energies, in the same gap, has (+1/0) at 0.44 eV. That study's energy at a charge of +1 isn't plain r²SCAN's, whose self-interaction tends to spread a carrier. The trapped hole's energy is taken from its orbital, as calculated in the same structure without that carrier.", "These further numbers aren't settled. By HSE06's own states, at +2, +1, 0, −1, −2, −3 and −4, (+1/0) lies 0.11 eV above the valence-band top."], "on DD-RSH-CAM": ["Our DFT code then relaxed the perfect cell and eight of the defect's structures in DD-RSH-CAM, on the same lattice. The perfect cell's atoms hardly moved. The valence-band top and the gap of 6.40 eV are DD-RSH-CAM's by our DFT code for the crystal's own cell, whose atoms were relaxed likewise, but on a k-mesh and with its symmetry kept. That hardly changed the gap. DD-RSH-CAM's share of exact exchange falls from 100% at short range to 24% at long range, which is the inverse of the crystal's electronic permittivity, and is half way between at 0.3 Å.", "At each structure's end our DFT code searched for a lower electronic state, with the net spin free. The atoms were held in that search, so it can miss a state that is lower only once they have moved. For the states that count it found none more than 0.03 eV lower.", "With r²SCAN, VASP also relaxed the states that are stable or nearly so in a larger supercell, of 156 atoms whose images lie 12.3 Å apart, and corrected them likewise. That changed their energies by −0.05 eV at +1 and −0.02 eV at 0. DD-RSH-CAM wasn't run in that cell, and its energies at those charges are given the same changes. Any other charge takes the change of the nearest one that was repeated without a trapped carrier. Where its own hole is spread and not trapped, that state takes the change of the one without it.", "As the Fermi level rises through the gap, the defect's charge goes from +1 to 0. (+1/0) lies 0.74 eV above the valence-band top and 5.66 eV below the conduction-band bottom. No negative state was found to be stable in the gap (though the crossing (0/−1) lies only 0.11 eV inside the conduction band).", "Counting from the valence-band top, the study from r²SCAN's energies, in HSE06's gap of 5.6 eV, has (+1/0) at 0.44 eV. That puts (+1/0) 5.16 eV below HSE06's conduction-band bottom. That study's energy at a charge of +1 isn't plain r²SCAN's, whose self-interaction tends to spread a carrier. The trapped hole's energy is taken from its orbital, as calculated in the same structure without that carrier.", "At a charge of 0, it has 4 N at 2.15 to 2.20 Å, where Al had 4 N at 1.89 Å. At a charge of +1, with one unpaired electron and 65% of the atoms' spin on one N, it has 4 N at 2.13 to 2.21 Å, where Al had 4 N at 1.89 Å.", "The defect's own relaxation in DD-RSH-CAM gained 0.03 eV at +2, 0.04 eV at +1, 0.02 eV at 0, 0.02 eV at −1, 0.02 eV at −2, 0.02 eV at −3 and 0.02 eV at −4. With self-interaction taken out, the study in r²SCAN traps a hole 0.44 eV from the valence-band top, at a charge of +1. Methods can differ by half an eV or more on such a carrier, even on one structure.", "At a charge of +1 the defect can capture an electron from the conduction-band bottom, which frees 5.66 eV. The atoms then move, by 1.9 amu^½ Å in mass-weighted distance, and give 0.81 eV to phonons, so the emission peaks at 4.85 eV. Of that relaxation, 0.22 eV is the correction for the cell's size, mostly for the ions' polarisation beyond it. The motion and its forces are only those within the cell. By the forces that set off that motion, the phonons' mean energy is 73 meV, and so the Huang–Rhys factor is 11. That makes the band 0.57 eV wide at half its height in the cold, and 0.61 eV at 300 K. The two states' parabolas cross 7.2 eV up, which is the classical barrier to capture without light. Any error in DD-RSH-CAM's gap passes into these energies. Stiff modes rule the phonons' mean energy, so the Huang–Rhys factor is a lower bound. This isn't the light of a transition within Er's own d or f shells, which wasn't calculated. This hybrid's light, as it's calculated here, wasn't checked against measurement.", "The 4f electrons of Er are held in the core, so any band edge, level or trapping that they would bring is left out.", "The search can miss holes that are trapped on separate anions, and the hybrid was given a further start for them only where its notes say so, on one choice of atoms. So a state with several holes may lie lower than any here, by some tenths of an eV or more, which would move or add levels on the valence band's side.", "Only the nearest neighbours are listed, so longer bonds may be left out."]}, "run_times": ["HSE06 single point, with a search for lower states, in our DFT code (64 atoms): 76 s on 8 vCPUs (AMD EPYC).", "HSE06 relaxation, with a search for lower states, in our DFT code (64 atoms): 37 s on 8 vCPUs (AMD EPYC).", "HSE06 band edges of the host in our DFT code, 2 runs (4 atoms): 5 to 7 s each on 16 vCPUs (AMD EPYC, Intel Xeon).", "HSE06 relaxation of the host's own cell in our DFT code (4 atoms): 16 s on 8 vCPUs (Intel Xeon).", "HSE06 relaxation, with a search for lower states, in our DFT code, 7 runs (64 atoms): 10 to 24 s each on one H200.", "DD-RSH-CAM single point, with a search for lower states, in our DFT code (64 atoms): 127 s on 8 vCPUs (AMD EPYC).", "DD-RSH-CAM relaxation, with a search for lower states, in our DFT code (64 atoms): 60 s on 8 vCPUs (AMD EPYC).", "DD-RSH-CAM band edges of the host in our DFT code (4 atoms): 6 s on 16 vCPUs (AMD EPYC).", "DD-RSH-CAM relaxation of the host's own cell in our DFT code (4 atoms): 20 s on 8 vCPUs (Intel Xeon).", "DD-RSH-CAM relaxation, with a search for lower states, in our DFT code, 8 runs (64 atoms): 16 to 33 s each on one H200.", "DD-RSH-CAM single point, with a search for lower states, in our DFT code (64 atoms): 17 s on one H200.", "r²SCAN single point, with a search for lower states, in our DFT code, 3 runs (64 atoms): 32 to 39 s each on 8 vCPUs (AMD EPYC, Intel Xeon).", "r²SCAN single point of a reference in our DFT code, 2 runs (1 to 2 atoms): 3 to 5 s each on 8 vCPUs (AMD EPYC)."]}